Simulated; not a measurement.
{"formula": "C24H32CuN8O4S2", "space_group": "P-1", "property": "Bader charges", "method": {"name": "r²SCAN+rVV10, with Bader's analysis of the density", "program": "our DFT code", "known_error": "In our tests on over 100 crystals, our DFT code's and VASP's mean charges of an element differed by 0.01 e in the median, and by about 0.3 e at most, in perchlorates, where our DFT code's match a calculation with all the electrons."}, "notes": ["Sites are numbered by element in the order of the structure's list, and are given only where an element's atoms differ by 0.05 e or more.", "A Bader charge is not an oxidation state: in a salt it's usually smaller, and in an alloy it also counts how the atoms share the space.", "Our own script averages the atoms' charges, and gives any maximum of the density on a bond between two like atoms of a non-metal or metalloid to those atoms.", "The remaining notes are on the crystal's structure and ground state.", "Without a U, the gap in r²SCAN+rVV10 of a compound with moments on an open d shell can be several times too narrow.", "r²SCAN+rVV10 can choose the wrong magnetic order, or give one to a crystal that really has none."], "caution": "The crystal's structure or ground state is in some doubt; see the notes after the results.", "structure": {"cell": {"a": 7.328, "b": 9.121, "c": 10.389, "alpha": 79.72, "beta": 89.8, "gamma": 75.11}, "sites": [["N", "2i", 0.1257, 0.817, 0.5374], ["N", "2i", 0.159, 0.9548, 0.8458], ["N", "2i", 0.1898, 0.8444, 0.1161], ["N", "2i", 0.2346, 0.4218, 0.0152], ["H", "2i", 0.0455, 0.7112, 0.3433], ["H", "2i", 0.0635, 0.0838, 0.2526], ["H", "2i", 0.182, 0.3356, 0.2075], ["H", "2i", 0.1193, 0.4992, 0.6213], ["H", "2i", 0.1284, 0.6494, 0.9156], ["H", "2i", 0.2026, 0.2179, 0.6463], ["H", "2i", 0.2109, 0.4423, 0.4762], ["H", "2i", 0.2233, 0.7823, 0.4712], ["H", "2i", 0.2383, 0.2997, 0.8683], ["H", "2i", 0.1031, 0.5409, 0.1589], ["H", "2i", 0.3724, 0.5966, 0.958], ["H", "2i", 0.3459, 0.451, 0.1917], ["H", "2i", 0.2893, 0.5242, 0.8278], ["H", "2i", 0.3913, 0.9877, 0.9349], ["H", "2i", 0.3975, 0.0788, 0.2483], ["H", "2i", 0.4727, 0.8412, 0.5636], ["Cu", "1a", 0, 0, 0], ["C", "2i", 0.0491, 0.2062, 0.4791], ["C", "2i", 0.0719, 0.2851, 0.5914], ["C", "2i", 0.0839, 0.9148, 0.7444], ["C", "2i", 0.0889, 0.4487, 0.5384], ["C", "2i", 0.1939, 0.8687, 0.6412], ["C", "2i", 0.2178, 0.2947, 0.9741], ["C", "2i", 0.2148, 0.4375, 0.1515], ["C", "2i", 0.2572, 0.5554, 0.9235], ["C", "2i", 0.3023, 0.7795, 0.2012], ["C", "2i", 0.3409, 0.9556, 0.8491], ["C", "2i", 0.3834, 0.873, 0.643], ["C", "2i", 0.4565, 0.9178, 0.7476], ["O", "2i", 0.1782, 0.171, 0.4059], ["O", "2i", 0.1847, 0.1812, 0.0446], ["S", "2i", 0.4539, 0.6851, 0.32]], "relaxed_in": "r²SCAN+rVV10", "starting_structure": "a measured one from the Crystallography Open Database"}, "values": {"mean_charges_e": {"N": -1.34, "H": 0.09, "Cu": 1.24, "C": 0.47, "O": -1.25, "S": 0.15}, "charges_of_unlike_sites_e": {"N1": -1.33, "N2": -1.32, "N3": -1.41, "N4": -1.3, "H1": 0.03, "H2": 0.16, "H3": 0.1, "H4": 0.0, "H5": 0.06, "H6": 0.05, "H7": 0.02, "H8": 0.46, "H9": 0.07, "H10": 0.03, "H11": 0.04, "H12": 0.05, "H13": 0.05, "H14": 0.1, "H15": 0.13, "H16": 0.11, "C1": 1.5, "C2": -0.01, "C3": 0.55, "C4": 0.03, "C5": 0.4, "C6": 1.51, "C7": 0.31, "C8": 0.33, "C9": 0.53, "C10": 0.52, "C11": -0.02, "C12": 0.0}, "mean_basin_volumes_Å3": {"N": 13.7, "H": 5.9, "Cu": 9.6, "C": 9.0, "O": 16.3, "S": 32.2}}, "ground_state": {"method": "r²SCAN+rVV10", "program": "our DFT code", "energy_above_hull_meV_per_atom": 180, "magnetic_order": "ferromagnetic", "kind_of_order_is_decided_in_this_method": false}, "notes_on_the_results": {"notes": ["The remaining notes are on the crystal's structure and ground state.", "Its volume ends 6% smaller than in the measured structure from which it began. The calculation leaves out thermal and zero-point expansion.", "The magnetic order is undecided, since the lowest states are too close to rank with confidence. The spins lie 7.3 Å or more apart and hardly couple, so they would be paramagnetic at all but the lowest temperatures.", "The gap depends on the order: in r²SCAN+rVV10 and on the same k-points, another state, with opposed spins and no net moment, has a gap that is 0.05 eV wider."]}, "run_times": {"this_property": ["Our DFT code, r²SCAN+rVV10 single point with Bader charges (71 atoms, 72 k-points, spin-polarised): 2.3 min on 16 vCPUs (AMD EPYC)."]}}